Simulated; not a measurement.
{"formula": "K2ZrGe2O7", "space_group": "C2/c", "property": "Seebeck coefficient against doping and temperature", "of": {"carriers": "electrons"}, "method": {"name": "Boltzmann equation at a constant relaxation time, on r²SCAN's bands with spin–orbit coupling", "program": "The DFT code and BoltzTraP2 26.3.1", "known_error": "In our only tests with gaps over 1 eV in r²SCAN, on three oxides and TiCoSb, whose gaps reach 2.2 eV, it fell short of all 14 measured coefficients, typically by a third. Our checks add no k-points between the lines that a note describes, so a value can occasionally be off by several times what they show, above all where many bands cross near an edge, as in a supercell."}, "notes": ["Each mass is that of one parabolic band with as many electrons and the same conductivity or Seebeck coefficient.", "The values without an axis are for grains of all orientations side by side. In so low a symmetry the axes are the conductivity's principal ones, which are found anew at each doping and temperature.", "While one sign of carrier conducts, the coefficient depends on how the relaxation time changes with energy, and not on its length. The second set of values has scattering in proportion to the density of states, which in doped crystals missed measurements by more, nearly always falling short, and sometimes had the wrong sign.", "Doping only moves the Fermi level in the static crystal's bands, which is crude at 10²¹ per cm³. Phonon drag and polarons are left out, and whether the crystal can be so doped or so heated isn't calculated.", "The remaining notes are on the crystal's structure and ground state.", "The gap in r²SCAN is typically 20 to 30% too narrow, by our tests."], "values": {"net_doping_per_cm3": [1e+18, 1e+19, 1e+20, 1e+21], "seebeck_coefficient_microvolt_per_K": {"300 K": [-406, -216, -71, -41], "600 K": [-502, -306, -136, -65], "900 K": [-571, -375, -196, -84]}, "seebeck_coefficient_with_scattering_by_density_of_states_microvolt_per_K": {"300 K": [-359, -172, -40, 21], "600 K": [-444, -250, -77, 41], "900 K": [-497, -300, -115, 26]}, "seebeck_coefficient_by_axis_microvolt_per_K": {"best conducting": {"300 K": [-408, -217, -73, -51], "600 K": [-507, -312, -145, -81], "900 K": [-585, -389, -212, -101]}, "second": {"300 K": [-406, -216, -71, -39], "600 K": [-501, -306, -136, -61], "900 K": [-570, -374, -194, -78]}, "third": {"300 K": [-404, -214, -67, -10], "600 K": [-493, -297, -121, -18], "900 K": [-548, -351, -166, -32]}}, "conductivity_over_relaxation_time_1e18_per_ohm_m_s": {"300 K": [0.054, 0.54, 4.9, 28], "600 K": [0.05, 0.5, 4.6, 25], "900 K": [0.043, 0.42, 3.9, 22]}, "conductivity_over_relaxation_time_by_axis_1e18_per_ohm_m_s": {"best conducting": {"300 K": [0.064, 0.63, 6.0, 42], "600 K": [0.06, 0.6, 5.7, 39], "900 K": [0.054, 0.54, 5.0, 35]}, "second": {"300 K": [0.058, 0.57, 5.2, 30], "600 K": [0.053, 0.53, 4.8, 26], "900 K": [0.045, 0.45, 4.1, 23]}, "third": {"300 K": [0.041, 0.41, 3.6, 11], "600 K": [0.037, 0.36, 3.2, 10], "900 K": [0.029, 0.29, 2.5, 9.2]}}, "fermi_level_above_the_conduction_band_bottom_eV": {"300 K": [-0.06, 0.01, 0.14, 0.41], "600 K": [-0.17, -0.05, 0.12, 0.39], "900 K": [-0.32, -0.13, 0.07, 0.36]}, "conductivity_mass_in_electron_masses": {"300 K": [0.52, 0.53, 0.57, 1.0], "600 K": [0.56, 0.57, 0.62, 1.1], "900 K": [0.66, 0.66, 0.73, 1.3]}, "seebeck_mass_in_electron_masses": {"300 K": [0.51, 0.51, 0.52, 1.4], "600 K": [0.53, 0.54, 0.58, 1.1], "900 K": [0.61, 0.61, 0.67, 0.98]}, "highest_power_factor_over_relaxation_time_1e10_W_per_m_K2_s": {"300 K": 4.9, "600 K": 11, "900 K": 18}, "doping_at_that_power_factor_per_cm3": {"300 K": 8e+20, "600 K": 7e+20, "900 K": 5e+20}, "seebeck_coefficient_at_that_power_factor_microvolt_per_K": {"300 K": -45, "600 K": -75, "900 K": -114}, "with_a_coefficient_of_at_least_100_microvolt_per_K": {"highest_power_factor_over_relaxation_time_1e10_W_per_m_K2_s": {"300 K": 2.9, "600 K": 8.9}, "doping_at_that_power_factor_per_cm3": {"300 K": 3e+19, "600 K": 2e+20}, "seebeck_coefficient_at_that_power_factor_microvolt_per_K": {"300 K": -133, "600 K": -101}}, "gap_of_these_bands_eV": 4.82}, "structure": {"cell": {"a": 9.992, "b": 5.56, "c": 12.964, "beta": 105.21}, "sites": [["K", "8f", 0.1502, 0.2088, 0.6795], ["Zr", "4c", 0.25, 0.25, 0], ["Ge", "8f", 0.0363, 0.2811, 0.3781], ["O", "4e", 0, 0.1391, 0.25], ["O", "8f", 0.1221, 0.4488, 0.8716], ["O", "8f", 0.1268, 0.3404, 0.1022], ["O", "8f", 0.1319, 0.0599, 0.4587]], "relaxed_in": "r²SCAN", "starting_structure": "a measured one from the Crystallography Open Database"}, "ground_state": {"method": "r²SCAN", "program": "dft", "energy_above_hull_meV_per_atom": 0, "magnetic_order": "none"}, "notes_on_the_results": {"notes": ["The bands have a gap of 4.82 eV, against a gap of 4.82 eV without spin–orbit coupling.", "The sums count the calculated bands' states within 1.2 eV of the band edges, with BoltzTraP2's limit on the Fermi function's argument (fd._FD_XMAX) set to 60. For the second set, our script finds the mean squared velocity at each energy in bins of 0.005 meV, on up to eight randomly shifted k-meshes.", "BoltzTraP2 interpolated the bands from 563 k-points that symmetry leaves distinct, and misses further points near the edges by about 2 meV. The crystal's lattice planes lie up to 12.5 Å apart, so each k-point near a band edge was put on a line of 16 across the zone, at right angles to those planes. As a check, the sums were repeated with lines of half as many, and with a Fourier series that is smoother from one line to the next, each time with other random shifts. That changes the given tables of Seebeck coefficients and conductivities by 4% or less, with a coefficient's size taken as at least 86 μV/K and at most 500.", "The highest power factor is sought among the dopings of 10¹⁷ to 10²¹ per cm³ that give the coefficient the carriers' own sign, and leave the Fermi level within 0.5 eV of the gap. At 300 and 600 K its coefficient is under 100 μV/K in size, so the carriers' own conduction of heat would leave a poor thermoelectric."]}, "run_times": {"this_property": ["r²SCAN+SOC single point with band energies, 3 runs (24 atoms, 32 k-points): from 23 s (bands at 40 k-points) to 62 s (bands at 67 k-points) on 16 vCPUs, summing to 1.8 min.", "r²SCAN+SOC single point with band energies, 3 runs (24 atoms, 32 k-points, bands at 150 k-points): 98 s to 3.5 min each on 16 vCPUs (Intel Xeon), summing to 8.3 min.", "BoltzTraP2, band interpolation and Boltzmann transport, 3 runs (24 atoms, 24 bands): from 46 s (287 irreducible k-points) to 81 s (563 irreducible k-points) on 4 vCPUs (AMD EPYC), summing to 3.1 min.", "Together these used 2.9 vCPU-hours."]}}